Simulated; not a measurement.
{"formula": "AlPaVO6", "space_group": "P312", "property": "refractive index and optical absorption", "method": {"name": "r²SCAN by independent particles, moved to HSE06's gap, without excitons, local fields, phonons or spin–orbit coupling", "program": "dft", "known_error": "We have no test on magnets, and in our tests on 54 other crystals with direct gaps over 1.2 eV, it missed the refractive index measured below the gap by 3% on average."}, "notes": ["The onsets share the error of HSE06's gap. In our tests on seven magnetic oxides of Ti or V, HSE06's gap was 0.9 to 2.2 eV wider than the measured one.", "The remaining notes are on the crystal's structure and ground state.", "Few compounds of Pa have been made, so a missing competing phase is likelier than usual.", "r²SCAN can choose the wrong magnetic order, or give one to a crystal that really has none."], "caution": "Some of these results are doubtful; see the notes after them.", "structure": {"cell": {"a": 4.945, "c": 4.759}, "sites": [["Al", "1a", 0, 0, 0], ["Pa", "1d", "1/3", "2/3", 0.5], ["V", "1e", "2/3", "1/3", 0], ["O", "6l", 0.3289, 0.0207, 0.2215]], "relaxed_in": "r²SCAN", "starting_structure": "a calculated one from the Alexandria database"}, "values": {"refractive_index_at_long_wavelengths": 2.15, "electronic_permittivity": 4.6, "refractive_index_at_589_nm": 2.22, "birefringence_at_long_wavelengths": 0.042, "birefringence_at_589_nm": 0.046, "abbe_number": 16, "onset_of_direct_absorption_at_1_per_μm_eV": 2.91, "onset_above_band_gap_eV": 0.16, "onset_of_direct_absorption_at_10_per_μm_eV": 3.06, "direct_absorption_at_589_nm_per_μm": 0, "efficiency_of_an_ideal_solar_cell_0.5_μm_thick_by_direct_absorption_percent": 4.7}, "ground_state": {"method": "r²SCAN", "program": "dft", "energy_above_hull_meV_per_atom": 26, "magnetic_order": "ferromagnetic", "kind_of_order_is_decided_in_this_method": false}, "notes_on_the_results": {"notes": ["Every transition is moved up by 2.13 eV, which makes the least direct gap 2.76 eV, as in HSE06. That is also its band gap, to within 0.02 eV. The calculated cell, of 36 atoms, is nearly 4 copies of a smaller one, whose bands it folds together, so the least direct gap here may be an indirect gap of that smaller cell.", "The transition across r²SCAN's least direct gap is forbidden or nearly so: its Kane energy 2|p|²/m is under 0.01 eV. No transition at that point up to 3.0 eV higher has a mean Kane energy of 1 eV.", "The polarisations' onsets lie close together: their spread, from where one reaches 1 per μm to where all do, is 0.06 eV.", "Up to 10 eV, the mean ε₂, smoothed by 0.1 eV, has peaks of 1.5 at 3.1 eV, 0.66 at 4.4 eV, 4.8 at 6.7 eV and 5.8 at 8.7 eV.", "Sunlight (AM1.5G) offers 3.5 mA/cm² above the band gap of 2.75 eV, of which a film 500 nm thick on a mirror, with no reflection at its front, absorbs 2.1. With only the radiative loss of a perfect absorber with that gap, a film's efficiency would be 4.7%. That is as uncertain as the absorption near the edge.", "The shift exceeds the gap that it corrects, so the strength of the absorption near the edge is uncertain. Where that absorption is strong, the index is uncertain too, even at long wavelengths. In a magnet one shift for all transitions is crude, and those within an ion's own shell, which colour many such crystals, are missing. Its magnetic order, with its orbitals, has less symmetry than the given structure, and so adds to any difference between polarisations. Domains, or warmth, would average that part out. If p, d or f levels of Pa form a band edge, spin–orbit coupling mixes them, which can brighten a weak or forbidden transition, though not one that parity forbids. r²SCAN misplaces the f levels of Pa, so the transitions from or to them are unreliable.", "The order of its spins splits polarisations that the given structure makes alike, so the spread of the onsets is unsure, and the birefringence may owe something to that order.", "The remaining notes are on the crystal's structure and ground state.", "A distortion to a lower symmetry strains the crystal by up to 0.7% and shifts atoms by up to 0.08 Å, which is averaged out in the structure that is given.", "Without a U, the gap in r²SCAN of a compound with moments on an open d shell can be several times too narrow."]}, "run_times": {"this_property": ["HSE06 single point with band energies (36 atoms, 30 k-points, bands at 4 k-points, spin-polarised): 18 min on 16 vCPUs (Intel Xeon).", "r²SCAN single point with independent-particle optics, 2 runs (36 atoms, 128 k-points, spin-polarised): 4.1 min (1 k-point for the optics, 113 empty bands) and 58 min (162 empty bands, k·p interpolation between the k-points) on 16 vCPUs (Intel Xeon).", "Together these used 21 vCPU-hours."]}}